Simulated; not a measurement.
{"formula": "AgFeCr2O8", "space_group": "P-3m1", "property": "band gap", "method": {"name": "HSE06, without phonons or spin–orbit coupling", "program": "dft", "known_error": "In our tests on 44 magnetic insulators of 3d metals, HSE06 missed the measured gap, mostly an edge of absorption, by 0.7 eV on average, and was usually too wide."}, "notes": ["The remaining notes are on the crystal's structure and ground state.", "r²SCAN+U can choose the wrong magnetic order, or give one to a crystal that really has none."], "caution": "The crystal's structure or ground state is in some doubt; see the notes after the results.", "structure": {"cell": {"a": 5.475, "c": 6.312}, "sites": [["Ag", "1a", 0, 0, 0], ["Fe", "1b", 0, 0, 0.5], ["Cr", "2d", "1/3", "2/3", 0.2261], ["O", "2d", "1/3", "2/3", 0.9751], ["O", "6i", 0.1667, 0.8333, 0.3087]], "relaxed_in": "r²SCAN+U (U = 2.5 eV on Fe and 1 eV on Cr)", "starting_structure": "a calculated one from the Alexandria database"}, "values": {"band_gap_eV": 2.2, "gap_type": "direct", "valence_top_at": "Γ", "conduction_bottom_at": "Γ", "least_direct_gap_eV": 2.2, "sizes_of_the_largest_moments_within_atomic_spheres_μB": {"Fe": 4.05}}, "ground_state": {"method": "r²SCAN+U", "program": "dft", "energy_above_hull_meV_per_atom": 27, "band_gap_eV": 1.22, "magnetic_order": "ferromagnetic", "kind_of_order_is_decided_in_this_method": false}, "notes_on_the_results": {"notes": ["Both edges belong to the minority spin.", "The remaining notes are on the crystal's structure and ground state.", "The magnetic order is undecided, since the lowest states are too close to rank with confidence."]}, "run_times": {"this_property": ["HSE06 single point with band energies (12 atoms, 4×4×4 k-mesh, bands at 2 k-points, spin-polarised): 38 s on 16 vCPUs (AMD EPYC)."]}}